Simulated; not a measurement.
{"formula": "Ca2GaIrO6", "space_group": "C2/m", "property": "band gap", "method": {"name": "HSE06, without phonons or spin–orbit coupling", "program": "The DFT code (and the DFT code for the ground state's spin–orbit coupling)", "known_error": "In our one test on a magnet of a 4d or 5d metal HSE06's gap was about 2 eV wider than the measured one, and in 44 magnetic insulators of 3d metals it missed by 0.7 eV on average."}, "notes": ["Whether the gap is direct is judged in the zone of the magnetic cell, which is twice as large as the crystal's primitive cell and folds its bands.", "HSE06 with spin–orbit coupling isn't set up here for magnets.", "Spin–orbit coupling, which is left out, may change this gap.", "An atomic sphere holds only a third to three quarters of a 4d or 5d ion's spin.", "The remaining notes are on the crystal's structure and ground state.", "The ground state's two gaps alone don't show whether spin–orbit coupling has inverted the bands.", "The magnetic orders were compared without spin–orbit coupling, which is strong on Ir, and can change which is lowest.", "r²SCAN can choose the wrong magnetic order, or give one to a crystal that really has none."], "caution": "Some of these results are doubtful; see the notes after them.", "structure": {"cell": {"a": 9.365, "b": 5.405, "c": 5.454, "beta": 125.33}, "sites": [["Ca", "4i", 0.2504, 0, 0.7369], ["Ga", "2a", 0, 0, 0], ["Ir", "2d", 0, 0.5, 0.5], ["O", "4i", 0.2487, 0, 0.1538], ["O", "8j", 0.0527, 0.2487, 0.3057]], "relaxed_in": "r²SCAN", "starting_structure": "a calculated one, made by putting other elements into a structure from the Materials Project or the Crystallography Open Database and relaxing it with the learned potential PET-OMat"}, "values": {"band_gap_eV": 1.32, "gap_type": "indirect", "least_direct_gap_eV": 1.43, "band_gap_with_spin_orbit_eV": null, "sizes_of_the_largest_moments_within_atomic_spheres_μB": {"Ir": 0.88, "O": 0.15}}, "ground_state": {"method": "r²SCAN", "program": "The DFT code, and the DFT code for spin–orbit coupling, in r²SCAN's locally collinear form", "energy_above_hull_meV_per_atom": 51, "band_gap_eV": 0.16, "band_gap_with_spin_orbit_eV": 0.1, "magnetic_order": "antiferromagnetic"}, "notes_on_the_results": {"notes": ["HSE06 can hold up moments and open a false gap in a compound of a 4d or 5d metal that is really a metal, as many ruthenates and molybdates are.", "The remaining notes are on the crystal's structure and ground state.", "In its magnetic order, a distortion strains the crystal by up to 0.6% and shifts atoms by up to 0.03 Å, which is averaged out in the structure that is given.", "By the formula's charges, its Ir has four 5d electrons, and in an octahedron spin–orbit coupling usually leaves such an ion with no moment (J = 0). So the real crystal may well have no moments on Ir, and no order of them. In our tests K₂OsBr₆ and Ba₂YIrO₆ kept their moments even with the coupling, though both are really non-magnetic (Warzanowski et al., doi:10.1103/PhysRevB.108.125120, 2023; and Hammerath et al., arXiv:1707.06027, 2017).", "The two runs' gaps are 0.10 eV with the coupling and 0.18 eV without it. The gap with the coupling is given as it stands, so its difference from the ground state's own gap includes the change of PAW data. The run with the coupling was started afresh, and also from larger moments. The starts ended within 0.1 meV per atom of each other, and the first is given. The spins' common axis was held where it started, and another may be lower in energy.", "With spin–orbit coupling, Ir's spin density can point many ways within each atom, and r²SCAN has no unique form for that. The run with it takes the locally collinear form, which follows the spin's direction at each point. The gap and Ir's spin can depend strongly on that choice, and on the code. The projected form, which is the DFT code's default and takes only the spin along one axis, tends to give narrower gaps, and the multicollinear form wider ones. None is known to be the most accurate."]}, "run_times": {"this_property": ["HSE06 single point with band energies, 4 runs (20 atoms, 32 k-points, spin-polarised): from 70 s (bands at 15 k-points) to 90 s (bands at 14 k-points) on 16 vCPUs (AMD EPYC), summing to 5.3 min."]}}